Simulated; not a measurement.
{"formula": "Ca4AsPO", "space_group": "I4mm", "property": "self-trapping of a carrier as a small polaron", "of": {"carrier": "hole"}, "method": {"name": "r²SCAN supercell at one k-point, searched from several distortions in PBEsol, with the carrier's self-interaction avoided by taking its energy from an orbital of the distorted, neutral cell and its forces from a run with a twentieth of it", "program": "VASP 6.6.1, with our DFT code for the permittivities", "known_error": "In 34 cases in oxides and halides, of which only three were free holes, it agreed with measurement on whether a carrier traps itself."}, "notes": ["Only a few of the crystal's bonds and sites were distorted, so a trap elsewhere isn't ruled out.", "The remaining notes are on the crystal's structure and ground state.", "The gap in r²SCAN is typically 20 to 30% too narrow, by our tests."], "structure": {"cell": {"a": 4.508, "c": 15.245}, "sites": [["Ca", "2a", 0, 0, 0], ["Ca", "2a", 0, 0, 0.3455], ["Ca", "4b", 0, 0.5, 0.1679], ["As", "2a", 0, 0, 0.8071], ["P", "2a", 0, 0, 0.5342], ["O", "2a", 0, 0, 0.164]], "relaxed_in": "r²SCAN", "starting_structure": "a calculated one from the Alexandria database"}, "values": {"trapping_energy_eV": 0.0}, "ground_state": {"method": "r²SCAN", "program": "our DFT code", "energy_above_hull_meV_per_atom": 1, "magnetic_order": "none"}, "notes_on_the_results": {"notes": ["The supercell has 49 atoms, and its images lie 10.1 Å apart. In that cell, at one mean-value k-point, away from Γ, VASP relaxed four starting distortions with PBEsol, in which none bound the hole, and then the likeliest of them with r²SCAN. In r²SCAN, at that k-point, the undistorted cell's highest filled orbital is 46% on As, 34% on P, 13% on Ca and 7% on O, counting only what lies within spheres about the atoms.", "No self-trapped hole was found. From the likeliest starting structure it spread too far to count as localised in both functionals, even when the forces that it exerts on the atoms were artificially increased. So the trapping energy is given as 0. A large polaron, wider than the cell, isn't ruled out.", "A starting distortion around a single atom was calculated for As, Ca, P and O. A lower state may have been missed, since the starting structures covered one of the three sites of Ca."]}, "run_times": {"this_property": ["Our DFT code, r²SCAN single point (7 atoms, 75 k-points): 5 s on 4 vCPUs (Intel Xeon).", "Our DFT code, r²SCAN DFPT Γ-point phonons, permittivity and Born charges with their ground state (7 atoms, 100 k-points, 600-point k-mesh for the density and further k-points of its own for the field's response): 45 s on 16 vCPUs (Intel Xeon).", "pydefect, finite-size charge corrections, 2 runs: 2 to 4 s each on 4 vCPUs (AMD EPYC)."]}}